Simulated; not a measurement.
{"formula": "SrCN2", "space_group": "Pnma", "property": "surface energy and band edges", "of": {"face": "(0 1 0)", "termination": "SrCN2, with SrCN2 at 1.98 Å beneath it as cut"}, "method": {"name": "r²SCAN on a slab, with HSE06 for the band edges that are marked so", "program": "dft", "known_error": "In our tests on ten faces, ionisation energies were on average 0.4 eV off in HSE06 and 0.8 in r²SCAN, and up to 1.1 and 1.7 too low (MgO), and seven faces' affinities 0.3 and 0.4 eV off on average, and up to 0.9 and 1.2; the surface energy is untested."}, "notes": ["The band edges are the crystal's own, and leave out the face's states in the gap.", "The cut breaks 11.9 Sr–N (2.63 to 2.64 Å) bonds per nm², for the two new faces together.", "The slab is bare and stoichiometric. A learned potential (PET-OMat) chose its cut and starting positions, from which r²SCAN relaxed it, with its middle held. A reconstruction may have been missed.", "The remaining notes are on the crystal's structure and ground state.", "The gap in r²SCAN is typically 20 to 30% too narrow, by our tests."], "caution": "Some of these results are doubtful; see the notes after them.", "structure": {"cell": {"a": 12.448, "b": 3.966, "c": 5.401}, "sites": [["Sr", "4c", 0.1308, 0.25, 0.1131], ["C", "4c", 0.377, 0.25, 0.1143], ["N", "4c", 0.3274, 0.25, 0.9168], ["N", "4c", 0.4234, 0.25, 0.3151]], "relaxed_in": "r²SCAN", "starting_structure": "a calculated one from the Materials Project", "slab": {"atoms": 80, "thickness_A": 19.8, "surface_cell": {"a": 5.4, "b": 12.45, "gamma": 90.0}}}, "values": {"surface_energy_J_per_m2": 0.66, "ionisation_energy_eV": 4.54, "electron_affinity_eV": 0.53, "ionisation_energy_hse06_eV": 5.08, "electron_affinity_hse06_eV": 0.24, "gap_at_face_eV": 3.19, "filled_surface_states_above_valence_top_eV": 0.41, "empty_surface_states_below_conduction_bottom_eV": 0.42, "tensile_surface_stress_averaged_over_directions_N_per_m": -0.2, "outer_atoms_move_out_from_slab_middle_A": {"Sr": -0.18, "C": -0.11, "N": -0.12}}, "ground_state": {"method": "r²SCAN", "program": "dft", "energy_above_hull_meV_per_atom": 0, "magnetic_order": "none"}, "notes_on_the_results": {"notes": ["The lowest of the face's empty states lies only 0.94 eV under the vacuum level, and so may reach well outside the face."]}, "run_times": {"this_property": ["The learned potential PET-OMat, first guess at the structure, which DFT may not use (16 atoms): 14 s on 4 vCPUs (AMD EPYC).", "The learned potential PET-OMat, screening and relaxations of candidate slabs, 3 runs (at most 128 atoms): from 53 s (1 face) to 12 min (13 faces) on 16 vCPUs (AMD EPYC), summing to 14 min.", "r²SCAN relaxation in a fixed cell, 2 runs (16 atoms, 15 k-points, cell with vacuum): 13 s (6 steps) and 18 s (4 steps) on 4 vCPUs.", "r²SCAN relaxation in a fixed cell, 5 runs (cell with vacuum): from 12 s (32 atoms, 15 k-points, 4 steps) to 49 s (96 atoms, 6 k-points, 5 steps) on 16 vCPUs (AMD EPYC), summing to 2.2 min.", "r²SCAN relaxation in a fixed cell (64 atoms, 6 k-points, cell with vacuum, 4 steps): 4 s on one H100 GPU.", "r²SCAN single point, 11 runs: from 8 s (16 atoms, 12 k-points, cell with vacuum) to 42 s (32 atoms, 24 k-points, cell with vacuum) on 4 vCPUs, summing to 3.5 min.", "r²SCAN single point, 4 runs (cell with vacuum): from 12 s (32 atoms, 24 k-points) to 31 s (96 atoms, 6 k-points) on 16 vCPUs (AMD EPYC), summing to 89 s.", "r²SCAN single point with band energies, 4 runs (cell with vacuum): from 24 s (32 atoms, 24 k-points, bands at 33 k-points) to 66 s (96 atoms, 6 k-points, bands at 14 k-points) on 16 vCPUs (AMD EPYC), summing to 3.0 min.", "r²SCAN single point with band energies, 2 runs (16 atoms, bands at 1 k-point): 8 s (30 k-points) and 8 s (24 k-points) on 4 vCPUs (AMD EPYC).", "HSE06 single point with band energies (16 atoms, 30 k-points, bands at 4 k-points): 15 s on 16 vCPUs (AMD EPYC).", "HSE06 single point, 4 runs (cell with vacuum): from 14 s (16 atoms, 12 k-points) to 49 s (64 atoms, 2 k-points) on 16 vCPUs (AMD EPYC), summing to 1.7 min.", "Together these used 6.5 vCPU-hours and 4 s of an H100.", "These runs were for 4 cuts of its faces together."]}}